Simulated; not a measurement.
{"formula": "Ba8Y4CuW3O24", "space_group": "I4/mmm", "property": "relaxed structure and formation energy", "method": {"name": "r²SCAN+U (U = 3 eV on Cu and 3 eV on W)", "program": "dft", "known_error": "On oxides, oxysalts and halides of mono- and divalent Cu in our tests, each left out of the fit of its elements' energies, it missed measured formation enthalpies by 0.02 eV per atom on average. Its competing phases and elements may have used any of our builds. Put on one zero, their energies agreed within 0.13 meV per atom in nine of ten, but about one magnetic run in fifty ended in another state."}, "notes": ["A learned potential took the relaxation's first steps, and DFT finished it. No distortion of lower symmetry was looked for, except any that an order of spins or orbitals brings, so the crystal may be unstable against one.", "The values with spin–orbit coupling rest on a further run, with no atom moved and the spins started along c. All the others leave it out.", "The hull is built from a list of measured and predicted phases of these elements, in the same method. Most of those were relaxed by a learned potential and then loosely by DFT, which in a few left the potential's cell as it was.", "The energies of the metals with a U, and of O₂, F₂ and Cl₂, each have a shift that is fitted to measured formation enthalpies.", "A label such as Y1 counts that element's sites, in the structure's order.", "Our list of phases has no other structure of this formula, so none was compared.", "The relaxed crystal is itself among the listed phases, one from the Materials Project.", "The formation energy isn't corrected for spin–orbit coupling.", "In our tests on ten oxides and oxychlorides of divalent Cu, the gap in r²SCAN with a U missed measured ones by 0.4 eV on average, and was from 1.0 too narrow to 0.4 too wide.", "r²SCAN+U can choose the wrong magnetic order, or give one to a crystal that really has none."], "caution": "Some of these results are doubtful; see the notes after them.", "structure": {"cell": {"a": 8.377, "c": 17.075}, "sites": [["Ba", "16m", 0.2318, 0.2318, 0.1182], ["Y", "4c", 0, 0.5, 0], ["Y", "4e", 0, 0, 0.2578], ["Cu", "2a", 0, 0, 0], ["W", "2b", 0, 0, 0.5], ["W", "4d", 0, 0.5, 0.25], ["O", "4e", 0, 0, 0.1349], ["O", "4e", 0, 0, 0.3887], ["O", "8g", 0, 0.5, 0.1355], ["O", "8i", 0.2428, 0, 0], ["O", "8j", 0.2693, 0.5, 0], ["O", "16n", 0, 0.2712, 0.2535]], "relaxed_in": "r²SCAN+U (U = 3 eV on Cu and 3 eV on W)", "before_relaxation": {"source": "a calculated one from the Materials Project", "space_group": "I4/mmm", "cell": {"a": 8.494, "c": 17.302}, "sites": [["Ba", "16m", 0.2311, 0.2311, 0.1179], ["Y", "4c", 0, 0.5, 0], ["Y", "4e", 0, 0, 0.257], ["Cu", "2a", 0, 0, 0], ["W", "2b", 0, 0, 0.5], ["W", "4d", 0, 0.5, 0.25], ["O", "4e", 0, 0, 0.1343], ["O", "4e", 0, 0, 0.3878], ["O", "8g", 0, 0.5, 0.1351], ["O", "8i", 0.2437, 0, 0], ["O", "8j", 0.268, 0.5, 0], ["O", "16n", 0, 0.27, 0.2517]]}}, "values": {"formation_energy_eV_per_atom": -3.085, "energy_above_hull_meV_per_atom": 19, "band_gap_eV": 1.47, "density_g_per_cm3": 6.8, "volume_Å3_per_atom": 14.98, "magnetic_order": "antiferromagnetic", "kind_of_order_is_decided_in_this_method": true, "net_moment_μB_per_formula_unit": 0.0, "band_gap_with_spin_orbit_eV": 1.43, "dimensions_of_bonding": 3, "is_polar": false, "nearest_neighbours_Å": {"W–O": 1.9, "Cu–O": 2.03, "Y–O": 2.1, "Ba–O": 2.76}, "neighbours": {"Ba": "12 O at 2.76 to 3.18 Å [BaO₁₂ cuboctahedron]", "Y1 and Y2": "6 O at 2.10 to 2.31 Å [YO₆ octahedron]", "Cu": "6 O (4 at 2.03 and 2 at 2.30 Å) [CuO₆ octahedron, uneven bonds]", "W1 and W2": "6 O at 1.90 to 1.95 Å [WO₆ octahedron]", "O1": "1 Y at 2.10 Å, 1 Cu at 2.30 Å and 4 Ba at 2.76 Å", "O2, O3, O5 and O6": "1 W at 1.90 to 1.95 Å, 1 Y at 2.23 to 2.31 Å and 4 Ba at 2.98 to 3.18 Å", "O4": "1 Cu at 2.03 Å, 1 Y at 2.15 Å and 4 Ba at 2.80 Å"}, "shortest_distances_of_other_pairs_Å": {"Ba–Cu": 3.41, "Ba–Y": 3.59, "Ba–W": 3.73, "Ba–Ba": 3.88}, "lowest_mixture_of_other_formulas": [{"formula": "Ba6Y2W3O18", "space_group": "R-3m", "share_of_atoms": 0.483, "formation_energy_eV_per_atom": -3.128, "structure_is_by_analogy": true}, {"formula": "Ba3Y2WO9", "space_group": "P-3m1", "share_of_atoms": 0.375, "formation_energy_eV_per_atom": -3.293, "structure_is_by_analogy": true}, {"formula": "BaY2CuO5", "space_group": "Pnma", "share_of_atoms": 0.075, "formation_energy_eV_per_atom": -3.066, "structure_is_from": "the Materials Project"}, {"formula": "BaCuO2", "space_group": "Cmcm", "share_of_atoms": 0.067, "formation_energy_eV_per_atom": -1.914, "structure_is_from": "the Materials Project"}], "energy_above_that_mixture_meV_per_atom": 19}, "notes_on_the_results": {"notes": ["Through its 12 O, Ba shares faces with 6 Ba, 4 Y, 1 Cu and 3 W, and corners with 12 Ba. Through its 6 O, Y1 shares faces with 8 Ba, and corners with 2 Cu and 4 W. Through its 6 O, Y2 shares faces with 8 Ba, and corners with 1 Cu and 5 W. Through its 6 O, Cu shares faces with 8 Ba, and corners with 6 Y. Through its 6 O, each W shares faces with 8 Ba, and corners with 6 Y.", "The formation energy is relative to bcc Ba, hcp Y (ferromagnetic in r²SCAN, unlike the real metal; the moments lower that metal by about 40 meV per Y atom), Cu's fitted energy, W's fitted energy and O₂'s fitted energy.", "Occupations of the d shells' natural orbitals, out of 1 for each spin, with U = 3 eV on Cu and 3 eV on W: Cu, majority 1.00 × 3, 0.99 × 2 and minority 1.00 × 3, 0.99, 0.33; W1, 0.40 × 2, 0.34, 0.33 × 2 in both spins; W2, 0.40 × 2, 0.34 × 3 in both spins.", "The electrons with a U may settle in several states, and this is the lowest that a search found in this cell.", "Whether the band gap is direct is left open, since the calculated cell, of 80 atoms, is nearly 8 copies of a smaller one, whose bands it folds together."]}, "run_times": {"relaxation_and_ground_state": ["The learned potential PET-MAD, first guess at the structure, which DFT may not use (40 atoms): 18 s on 4 vCPUs (AMD EPYC).", "r²SCAN+U single point, 7 runs: from 17 s (40 atoms, 16 k-points, light settings) to 1.9 min (80 atoms, 8 k-points, spin-polarised, light settings) on 4 vCPUs (Intel Xeon), summing to 7.2 min.", "r²SCAN+U single point, 5 runs (spin-polarised): from 14 s (40 atoms, 32 k-points, light settings) to 37 s (80 atoms, 16 k-points, light settings) on 16 vCPUs (AMD EPYC), summing to 2.0 min.", "r²SCAN+U single point (80 atoms, 64 k-points, spin-polarised): 7 s on one H100 GPU.", "r²SCAN+U search for the lowest filling of the orbitals, 2 runs (spin-polarised, light settings): 43 s (40 atoms, 9 k-points) and 2.8 min (80 atoms, 4 k-points) on 4 vCPUs.", "r²SCAN+U relaxation (40 atoms, 16 k-points, spin-polarised, 7 steps): 55 s on 4 vCPUs (AMD EPYC 9R45).", "r²SCAN+U single point with band energies, 3 runs (80 atoms, spin-polarised): from 70 s (8 k-points, bands at 11 k-points) to 5.4 min (64 k-points, bands at 26 k-points) on 16 vCPUs, summing to 8.7 min.", "r²SCAN+U single point with band energies (80 atoms, 64 k-points, bands at 27 k-points, spin-polarised): 9 s on one H100 GPU.", "r²SCAN+U+SOC single point with band energies (80 atoms, 8 k-points, bands at 11 k-points): 23 min on 32 vCPUs (AMD EPYC).", "Together these used 16 vCPU-hours and 16 s of an H100."]}}